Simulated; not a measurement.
{"material": "amorphous Zr₅₁B₂₀Si₁₅P₁₄", "family": "amorphous metals", "design": {"base": "Zr", "second": "B", "second_percent": 20, "third": "P", "third_percent": 14, "fourth": "Si", "fourth_percent": 15}, "nominal_atomic_percent": {"B": 20.0, "P": 14.0, "Si": 15.0, "Zr": 51.0}, "method": "One cell of this glass, which learned potentials quenched from the melt and DFT then relaxed. One cell's values scatter about the glass's. So fast a quench leaves more disorder than a real glass has, and the composition may really crystallise or unmix. VASP then calculated the cells in r²SCAN at one k-point, without spin. A cell counts as relaxed if no force is over 0.15 eV/Å. For the moduli, our DFT code relaxed the atoms of this cell further, to a tolerance of 0.01 eV/Å, in r²SCAN at one k-point, at VASP's volume and with spin treated as in VASP. No atom moved by more than 0.02 Å. Our DFT code then relaxed the atoms again under each of six strains, at ±1%. A cell gives no moduli if an atom then moves by over 0.15 Å. One k-point is coarse for a metal, so a finer mesh could move the moduli either way. The moduli are Voigt's averages, an upper bound. Neighbours are counted within the mean of their solid-angle shells (but within 0.4 Å of the sum of their covalent radii for a pair of B or P with B, Si, P or Ge), and their means are over the atoms. The mean bond length averages each kind of bond's median. The formation energy is from the elements' crystals and molecules, whose runs had their own cutoff and k-meshes, with no correction.", "check_against_measurements": {"summary": "Against measurements on amorphous metals, this method's mean error, and its root-mean-square error in a change, were: density 3% high and 9% (31 cases); Young's modulus 9% low and 17% (58 cases, and 2 with no value). Over amorphous materials of all sorts, they were 1% high and 2% for 50 bond lengths, and 1% high and 13% for 53 coordination numbers. No formation energy or thermal conductivity was compared. Magnetisations were compared almost only for alloys rich in Fe, Co and Ni. The spins start parallel, so a dilute alloy can keep a moment here and really be no ferromagnet, as Co₄₅Y₅₅ did, with 0.12 T. Moduli for which DFT relaxed the atoms under strain, as here, weren't compared with measurements. In those that were, a learned potential proposed how the atoms shift, which relaxes them less fully, and so gives stiffer values. So this record's method is probably further below measured moduli, on average, than that comparison shows.", "properties": {"density": {"bar": "missed, with an error in a change of 9%, against a bar of 5.5% and 80% for predicting no change", "least_change_taken_as_resolved": "10%"}, "Young's modulus": {"bar": "unchecked", "least_change_taken_as_resolved": "22%"}}}, "atoms_in_the_cell": {"B": 20, "P": 14, "Si": 15, "Zr": 51}, "density_g_per_cm3": 5.627, "youngs_modulus_gpa": 133.628, "mean_coordination": 10.38, "mean_bond_length_angstrom": 2.837, "formation_energy_ev_per_atom": -0.714, "bulk_modulus_gpa": 126.092, "shear_modulus_gpa": 50.488, "failures": [], "structure_from_the_learned_potential": {"cubic_cell_side_angstrom": 11.935, "positions_angstrom": {"B": [[11.837, 11.294, 11.367], [10.048, 1.609, 10.776], [3.776, 4.749, 7.718], [6.414, 1.042, 2.355], [2.995, 1.489, 10.587], [1.578, 0.742, 4.369], [3.199, 10.472, 7.844], [10.871, 3.366, 2.803], [3.688, 3.448, 6.708], [4.735, 9.774, 8.168], [1.166, 0.758, 2.691], [7.739, 9.382, 1.232], [11.333, 0.037, 6.9], [7.298, 10.685, 0.08], [5.26, 7.045, 6.405], [5.359, 6.91, 4.725], [8.773, 1.332, 9.703], [7.845, 0.404, 2.897], [11.582, 0.855, 10.606], [9.476, 0.477, 2.474]], "P": [[7.702, 6.578, 10.868], [7.762, 5.24, 4.294], [1.718, 2.365, 1.456], [5.969, 0.85, 7.515], [10.14, 8.187, 2.79], [10.29, 7.333, 6.874], [8.31, 9.642, 8.446], [2.72, 5.443, 2.267], [4.285, 3.119, 4.929], [7.728, 5.471, 8.238], [2.076, 8.359, 4.496], [10.588, 10.733, 5.567], [6.351, 8.805, 4.397], [4.632, 11.36, 4.558]], "Si": [[9.744, 4.039, 1.222], [11.727, 6.057, 10.762], [0.314, 5.533, 5.396], [4.065, 10.106, 0.98], [0.821, 1.404, 6.266], [6.276, 2.905, 10.903], [11.301, 4.538, 8.87], [1.978, 9.122, 0.832], [8.981, 10.938, 1.218], [2.766, 4.832, 9.547], [5.899, 2.718, 1.571], [8.836, 2.376, 5.959], [3.889, 0.0, 9.409], [1.606, 9.254, 8.351], [5.009, 6.183, 0.817]], "Zr": [[0.961, 2.941, 10.533], [5.907, 4.8, 6.428], [9.8, 4.777, 6.626], [4.028, 7.836, 2.69], [6.485, 1.3, 4.908], [11.465, 8.331, 4.953], [3.457, 0.944, 6.286], [6.471, 10.435, 6.426], [7.821, 7.345, 5.982], [8.75, 10.237, 3.86], [6.13, 8.516, 11.799], [0.631, 6.767, 8.018], [8.026, 1.312, 0.31], [1.288, 10.646, 5.951], [6.314, 7.975, 8.552], [3.829, 1.433, 2.92], [6.622, 11.328, 9.642], [9.212, 4.08, 10.459], [10.836, 1.112, 4.37], [4.298, 2.562, 8.942], [10.7, 1.933, 8.326], [4.107, 9.061, 5.851], [5.043, 0.499, 11.927], [5.214, 4.76, 3.207], [7.269, 4.821, 0.814], [6.102, 10.639, 2.516], [11.119, 1.572, 1.041], [10.21, 5.594, 3.422], [2.498, 10.61, 3.202], [1.189, 3.246, 3.913], [3.599, 7.126, 8.282], [0.274, 8.902, 10.747], [9.691, 11.037, 10.533], [11.496, 10.45, 1.799], [1.234, 11.91, 8.963], [9.599, 7.188, 9.251], [8.419, 2.818, 3.172], [9.751, 7.031, 0.506], [3.526, 9.527, 10.299], [0.392, 4.625, 1.113], [5.542, 5.294, 9.969], [1.979, 0.031, 0.208], [10.914, 9.654, 7.881], [7.466, 2.761, 8.298], [0.806, 7.352, 2.389], [3.11, 5.902, 5.373], [3.737, 3.576, 0.178], [8.783, 11.932, 7.217], [7.301, 7.386, 2.6], [1.402, 3.8, 7.327], [2.564, 6.617, 11.586]]}}, "structure_relaxed_by_dft": {"cubic_cell_side_angstrom": 11.909, "positions_angstrom": {"B": [[11.839, 11.191, 11.305], [10.059, 1.592, 10.743], [3.749, 4.775, 7.698], [6.349, 1.048, 2.364], [2.989, 1.48, 10.584], [1.619, 0.791, 4.357], [3.159, 10.483, 7.82], [10.846, 3.373, 2.807], [3.672, 3.517, 6.633], [4.769, 9.838, 8.153], [1.116, 0.726, 2.686], [7.715, 9.384, 1.217], [11.335, 0.009, 6.89], [7.288, 10.692, 0.036], [5.206, 6.963, 6.467], [5.344, 6.876, 4.77], [8.761, 1.355, 9.677], [7.788, 0.411, 2.879], [11.563, 0.818, 10.638], [9.43, 0.469, 2.528]], "P": [[7.722, 6.502, 10.815], [7.677, 5.209, 4.208], [1.708, 2.369, 1.423], [5.93, 0.864, 7.497], [10.054, 8.162, 2.79], [10.294, 7.266, 6.785], [8.297, 9.624, 8.458], [2.691, 5.442, 2.289], [4.373, 3.117, 4.909], [7.686, 5.447, 8.244], [2.103, 8.344, 4.517], [10.596, 10.723, 5.521], [6.329, 8.745, 4.41], [4.581, 11.311, 4.571]], "Si": [[9.735, 4.026, 1.204], [11.687, 6.055, 10.708], [0.297, 5.55, 5.407], [4.083, 10.076, 0.954], [0.829, 1.428, 6.284], [6.212, 2.899, 10.895], [11.307, 4.466, 8.903], [1.973, 9.1, 0.833], [8.967, 10.921, 1.213], [2.757, 4.812, 9.549], [5.866, 2.721, 1.534], [8.781, 2.392, 5.927], [3.888, 0.034, 9.338], [1.588, 9.212, 8.323], [4.996, 6.201, 0.806]], "Zr": [[0.968, 2.863, 10.563], [5.943, 4.712, 6.348], [9.795, 4.706, 6.72], [4.043, 7.831, 2.711], [6.433, 1.243, 4.92], [11.491, 8.348, 4.899], [3.434, 0.999, 6.259], [6.511, 10.426, 6.384], [7.807, 7.301, 6.004], [8.711, 10.204, 3.852], [6.186, 8.489, 11.703], [0.624, 6.713, 8.005], [8.01, 1.348, 0.308], [1.326, 10.637, 5.943], [6.295, 7.946, 8.517], [3.814, 1.43, 2.894], [6.621, 11.35, 9.604], [9.134, 4.081, 10.394], [10.895, 1.123, 4.362], [4.254, 2.583, 8.904], [10.698, 1.908, 8.304], [4.12, 9.013, 5.92], [5.013, 0.513, 0.007], [5.165, 4.796, 3.164], [7.258, 4.821, 0.837], [6.101, 10.602, 2.524], [11.09, 1.57, 1.079], [10.167, 5.568, 3.465], [2.474, 10.586, 3.168], [1.217, 3.293, 3.849], [3.527, 7.137, 8.332], [0.268, 8.879, 10.713], [9.67, 11.023, 10.515], [11.478, 10.445, 1.823], [1.211, 11.861, 8.926], [9.575, 7.205, 9.196], [8.473, 2.764, 3.169], [9.729, 6.954, 0.517], [3.556, 9.56, 10.25], [0.418, 4.655, 1.111], [5.497, 5.304, 9.961], [1.966, 0.016, 0.231], [10.881, 9.59, 7.819], [7.435, 2.748, 8.298], [0.784, 7.347, 2.41], [3.116, 5.877, 5.362], [3.707, 3.593, 0.174], [8.79, 11.903, 7.196], [7.294, 7.375, 2.58], [1.398, 3.799, 7.306], [2.548, 6.611, 11.555]]}}, "run_times": ["tight r²SCAN relaxation in our DFT code, 6 runs (100 atoms): 18 to 51 s each on 16 vCPUs (AMD EPYC, Intel Xeon).", "r²SCAN relaxations in our DFT code at a strain of each sign, 18 runs (100 atoms): 26 to 91 s each on 16 vCPUs (AMD EPYC, Intel Xeon)."]}